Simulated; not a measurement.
{"formula": "AuPaBr6", "space_group": "P-1", "property": "effective masses", "method": {"name": "r²SCAN+rVV10 without spin–orbit coupling or phonons, as the bare bands' conductivity masses, averaged over each edge's carriers at 300 K", "program": "The DFT code and BoltzTraP2 26.3.1"}, "notes": ["A carrier's mass is the harmonic mean over directions.", "The distance to the next band is the least at one k-point, among the states within 0.1 eV of the edge.", "A density-of-states mass gives the effective density of states at 300 K, and can lie under the conductivity mass where a band isn't parabolic.", "Values are capped at 50 mₑ. A heavier mass is only rough, and the interpolation's noise can make it far too light.", "In reality an actinide's 5f bands are much changed by spin–orbit coupling and by correlation, which are left out, so the figures for any edge that is made of them are only a rough guide.", "Coordinates of k are in the reciprocal axes of the conventional cell.", "The remaining notes are on the crystal's structure and ground state.", "Few compounds of Pa have been made, so a missing competing phase is likelier than usual.", "Where empty 5f levels set the gap, that in r²SCAN+rVV10 can be far narrower than a hybrid functional's, and we haven't tested it against measurement.", "With spin–orbit coupling a gap in r²SCAN+rVV10 is usually too narrow, so it needn't be nearer the real one than the gap without."], "caution": "Some of these results are doubtful; see the notes after them.", "values": {"electron_mass_mₑ": "over 50", "electron_masses_by_direction_mₑ": {"along a": 22, "at 28° from the normal to the ac plane": "over 50", "normal to the ab plane": "over 50"}, "electron_density_of_states_mass_mₑ": 19, "effective_density_of_conduction_states_at_300_K_per_cm3": 2.1e+21, "conduction_bottom_at": "zone-boundary point k = (0, 0.5, −0.5)", "distance_to_the_next_conduction_band_eV": 0.17, "hole_mass_mₑ": 2.2, "hole_masses_by_direction_mₑ": {"at 4° from a": 0.84, "at 14° from the normal to the ab plane": 8.4, "at 27° from [11−1]": 24}, "hole_density_of_states_mass_mₑ": 5.2, "effective_density_of_valence_states_at_300_K_per_cm3": 3e+20, "valence_top_at": "near k = (0.02, 0.12, 0.37)", "distance_to_the_next_valence_band_eV": 0.2}, "structure": {"cell": {"a": 7.103, "b": 6.623, "c": 7.311, "alpha": 111.1, "beta": 94.46, "gamma": 120.01}, "sites": [["Au", "1a", 0, 0, 0], ["Pa", "1d", 0.5, 0, 0], ["Br", "2i", 0.1075, 0.839, 0.7016], ["Br", "2i", 0.2623, 0.799, 0.2278], ["Br", "2i", 0.4196, 0.534, 0.7556]], "relaxed_in": "r²SCAN+rVV10", "starting_structure": "a calculated one from the Alexandria database"}, "ground_state": {"method": "r²SCAN+rVV10", "program": "dft", "energy_above_hull_meV_per_atom": 16, "magnetic_order": "none"}, "notes_on_the_results": {"notes": ["Electrons, whose edge lies at the zone-boundary point k = (0, 0.5, −0.5): 22.0 mₑ along a, 89 at 28° from the normal to the ac plane and 1500 normal to the ab plane, with a harmonic mean of 52. Their density-of-states mass, with all bands and valleys, is 18.8 mₑ. At the edge's own wavevector, the next band lies 0.23 eV higher. Among the states within 0.1 eV of the edge, that vertical distance falls to about 0.17 eV."], "on_the_method": {"known_error": "We have no test on bands as narrow as its electrons', whose masses depend strongly on the functional, and whose real carriers often hop as small polarons."}}, "run_times": {"this_property": ["r²SCAN+rVV10 single point with band energies, 5 runs (8 atoms, 48 k-points): from 7 s (bands at 106 k-points) to 33 s (bands at 320 k-points) on 16 vCPUs (Intel Xeon), summing to 95 s.", "r²SCAN+rVV10 single point with band energies (8 atoms, 48 k-points, bands at 1 k-point): 13 s on 4 vCPUs (Intel Xeon).", "BoltzTraP2, band interpolation and Boltzmann transport (8 atoms, 7 bands, 637 irreducible k-points): 9 s on 4 vCPUs (AMD EPYC).", "Together these used 27 vCPU-minutes."]}}